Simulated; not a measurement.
{"formula": "In4GaBi3", "space_group": "C2/m", "property": "electric field gradients and quadrupole couplings", "method": {"name": "r²SCAN+rVV10", "program": "dft", "known_error": "In our tests on 74 crystals, 83 quadrupole couplings of various elements lay typically 10% from the measured ones, and within 25% four times in five, though small ones can be far off."}, "notes": ["The gradients are for atoms at rest. Vzz is the tensor's principal value of largest size. A coupling is the size of eQVzz/h, for the isotope's tabulated quadrupole moment Q (Stone, IAEA, INDC(NDS)-0833, 2021, and for Bi arXiv:2503.19488). A site's number counts its element's sites in the structure's order. The gradients are calculated with harder PAW data than usual, which can change the gradients at elements other than Bi by about a tenth.", "Spin–orbit coupling is left out, which can move the gradients at and beside In and Bi. In our tests it moved some heavy elements' by next to nothing, and Bi's in Bi₂Se₃ by over half."], "caution": "Some of these results are doubtful; see the notes after them.", "structure": {"cell": {"a": 23.795, "b": 5.884, "c": 3.198, "beta": 89.81}, "sites": [["In", "4i", 0.1021, 0, 0.4671], ["In", "4i", 0.2328, 0, 0.229], ["Ga", "2a", 0, 0, 0], ["Bi", "2d", 0, 0.5, 0.5], ["Bi", "4i", 0.3625, 0, 0.4999]], "relaxed_in": "r²SCAN+rVV10", "starting_structure": "a calculated one from the Alexandria database"}, "values": {"sites": {"In1": {"Vzz_1e21_V_per_m2": 2.23, "asymmetry": 0.53, "isotope": "115In", "quadrupole_coupling_size_MHz": 41.6, "highest_NQR_line_MHz": 6.77}, "In2": {"Vzz_1e21_V_per_m2": -4.63, "asymmetry": 0.16, "isotope": "115In", "quadrupole_coupling_size_MHz": 86.5, "highest_NQR_line_MHz": 14.4}, "Ga": {"Vzz_1e21_V_per_m2": -7.31, "asymmetry": 0.61, "isotope": "69Ga", "quadrupole_coupling_size_MHz": 30.2, "highest_NQR_line_MHz": 16.0}, "Bi1": {"Vzz_1e21_V_per_m2": -11.8, "asymmetry": 0.82, "Vzz_axis": "along b", "isotope": "209Bi", "quadrupole_coupling_size_MHz": 120, "highest_NQR_line_MHz": 18.9}, "Bi2": {"Vzz_1e21_V_per_m2": 14.4, "asymmetry": 0.35, "Vzz_axis": "towards a neighbouring Bi", "isotope": "209Bi", "quadrupole_coupling_size_MHz": 147, "highest_NQR_line_MHz": 24.3}}}, "ground_state": {"method": "r²SCAN+rVV10", "program": "dft", "energy_above_hull_meV_per_atom": 91, "magnetic_order": "none"}, "notes_on_the_results": {"notes": ["At Bi1, a coarser mesh of k-points changes the gradient by 7%.", "At Bi2, a coarser mesh of k-points changes the gradient by 17%.", "By Löwdin's projections, Bi1's p orbital along the axis of Vzz holds 1.00 electrons, and the two across it 0.97 each on average; Bi2's p orbital along the axis of Vzz holds 1.01 electrons, and the two across it 1.05 each on average. These counts move charge from anions to cations, so they compare only between sites with like neighbours, and to about 0.03 electron. In our tests an imbalance of under 0.2 electron followed the gradient poorly.", "At In1, In2 and Ga, a coarser mesh of k-points may change the gradient by up to a quarter, or by 0.04 × 10²¹ V/m² where it is small.", "Where the asymmetry is near 1, Vzz's sign and axis say little.", "The remaining notes are on the crystal's structure and ground state.", "The crystal's relaxation moved far from the starting structure."]}, "run_times": {"this_property": ["r²SCAN+rVV10 single point with electric field gradients, 2 runs (8 atoms, 800 eV cutoff): 58 s (832 k-points) and 2.4 min (1,792 k-points) on 16 vCPUs.", "r²SCAN+rVV10 single point (8 atoms, 432 k-points): 14 s on 16 vCPUs (AMD EPYC).", "Together these used 58 vCPU-minutes."]}}